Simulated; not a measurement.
{"step": "Si3H8* → SiH3SiHSiH3* + H*", "covered_by": "iPr-amd*, 2 in the cell, or 1.3 a nm²", "abbreviations": {"iPr-amd": "N,N'-diisopropylacetamidinate, C8H17N2"}, "face": "CoSi₂(111)", "about": "Part of a network of reactions for the thermal atomic layer deposition of CoSi2 on itself. The slab was cut from the crystal at rev-vdW-DF2's lattice (a = 5.349 Å), and is 10.7 Å thick, with its lowest 50% of atoms held and Si outermost. In rev-vdW-DF2 it had the lowest surface energy of 18 endings of 9 low-index faces that aren't polar, each in its smallest cell, at chemical potentials midway between those of the film's equilibria with its two neighbouring solids. In rev-vdW-DF2's tests of this slab with Cl, CO and an adatom, a finer k-mesh than the energies' moved an energy of adsorption by up to 0.02 eV (1.6%), a wider cell (where the site was the same) by 0.01 eV (1.2%), and more held layers by 0.09 eV (7.5%), where the percentages are of those energies' mean size.", "method": "Plane-wave PAW DFT in our DFT code. rev-vdW-DF2 made the structures and vibrations, from starts that learned potentials proposed, and r²SCAN+rVV10, optB88-vdW and RPBE are single points on those structures. optB88-vdW is close kin to rev-vdW-DF2, so their agreement shows little. RPBE has no dispersion, so it binds large fragments too weakly, to the slab and to each other. A star marks what is adsorbed. Energies are electronic, with no zero-point energy unless they say so. PET-MAD ran with D3 dispersion. The slab is Co48Si96, with its lowest 72 atoms held, in a cell of 1.49 nm² by 30 Å, with a dipole correction. Its k-mesh is 2×2 shifted for structures and 3×3 shifted for energies, which are extrapolated from a Gaussian smearing of 0.2 eV. Each energy had a search for lower electronic states. rev-vdW-DF2's also tested for a magnet, and the other methods have spin only where it found one. In a bond or a structure the slab's atoms are marked (s) and the layer's (l), and z is from the slab's highest atom under the layer alone. Atoms count as bonded within 1.22 times the sum of their covalent radii plus 0.1 Å, and hollows of different stacking aren't told apart. Wavenumbers are with the slab held still, so by the reduced mass the stretch of a bond to one of its atoms is too low, by up to about half where that atom is much the lighter. The layer is held still too, so the stretch of a heavy atom's bond to one of its light atoms can be several times too low. The layer's copies are spectators, and whatever the equation names is added to them. Every structure has that same count, which stay whole on the slab but are arranged anew, and its energy is taken against the layer alone, as its own search arranged it, which needn't be the lowest way. What is added can squeeze the spectators into the rest of a small cell, which can cost more than on a wide face at this coverage. Only a metal atom that is added, bare or in a complex, may bond to spectators, and not if one of its ligands is their like. Any other bond to one counts as another species, and so as another step. Whether such a layer would form, or last at a process's temperature, isn't tested here. Each reactant and product is at its lowest found, in a cell of its own with the whole layer. But Si3H8* was sought by landing the free molecule, so a lower form may lie behind a barrier. A path may pass through such a form, and the values still count from the given one.", "the_layer_alone_in_rev-vdW-DF2": {"copies_by_their_bonds": {"N to 1 Co; N to 1 Si": 2}}, "search": "The learned potential PET-MAD began 18 scans and 40 guesses with the bonds half made, tried tops in 64 further arrangements of the spectators, and refined the lowest. DFT tried 2 of its lowest paths, and a lower one may exist. Moves between sites, of the spectators too, are taken to be faster than the step.", "known_errors": ["Against 15 barriers of small molecules on Ru, Rh, Ir and NiAl, derived from measurements (three are those of functionals that match molecular beams, one of them RPBE), the mean absolute error was 0.41 eV (46% of the mean size) in rev-vdW-DF2, 0.50 (55%) in r²SCAN+rVV10, 0.35 (39%) in optB88-vdW and 0.16 (18%) in RPBE. On average rev-vdW-DF2 put the 7 from the gas 0.56 eV (77%) too low, the 5 splittings on the surface 0.29 eV (31%) too low and the 3 recombinations 0.28 eV (22%) too high. In rev-vdW-DF2, 29 differences between them of over 0.2 eV (0.87 on average) were 58% off, and 86% had the right sign. So rev-vdW-DF2 missed our pass mark (0.2 eV and 25%, with differences under 50% off and 85% right in sign). RPBE met it. Trends between faces are barely tested. No measured case had a halogen, a precursor or a large ligand, or was on Mo or a silicide.", "That check is of clean faces. Among spectators only two values were checked, water's binding among O on Ru and CO's barrier to burning among O on Rh (with 0.44 of a layer, against the measured 0.5), and the mean absolute error was 0.18 eV (20% of the mean size) in rev-vdW-DF2, 0.33 (37%) in r²SCAN+rVV10, 0.18 (21%) in optB88-vdW and 0.27 (30%) in RPBE. These are too few for a pass.", "A lower arrangement may exist. A fragment that is no step's reactant has seldom had such a start.", "Of 161 random states and tops on covered faces, a search twice as long from another seed found one lower by over 0.1 eV for 29 (18%), by 1.12 eV at most, and only a higher one for 25. It found one for 1 of the 2 that had none.", "In 14 random cases with no spin in the narrower cells, VASP's r²SCAN+rVV10 gave the saddles' heights over their two ends within 0.008 eV of this program's on average (1.0% of their mean size), and 0.04 eV at worst."], "outcome": "The top is a saddle that was converged on DFT's forces, with a negative curvature along its mode. DFT relaxations from its two sides gave the structures before and after it. Those could stop at 0.05 eV/Å, so either may be a shelf and no true minimum.", "top_above_the_reactants_eV": {"covered": {"rev-vdW-DF2": 0.65, "r²SCAN+rVV10": 0.53, "optB88-vdW": 0.77, "RPBE": 2.04, "range": "1.51 eV, 151% of their mean size (0.24 eV without RPBE)"}}, "top_above_the_free_molecule_eV": {"covered": {"rev-vdW-DF2": 0.26, "r²SCAN+rVV10": 0.14, "optB88-vdW": 0.21, "RPBE": 2.26, "range": "2.12 eV, 295% of their mean size (0.12 eV without RPBE)", "signs": "agree"}}, "top_above_the_products_eV": {"covered": {"rev-vdW-DF2": 1.53, "r²SCAN+rVV10": 1.75, "optB88-vdW": 1.46, "RPBE": 1.57, "range": "0.29 eV, 18% of their mean size (0.29 eV without RPBE)"}}, "reaction_energy_eV": {"covered": {"rev-vdW-DF2": -0.88, "r²SCAN+rVV10": -1.22, "optB88-vdW": -0.69, "RPBE": 0.47, "range": "1.69 eV, 207% of their mean size (0.53 eV without RPBE)", "signs": "differ, but only by RPBE's"}, "clean": {"rev-vdW-DF2": -1.51, "r²SCAN+rVV10": -2.09, "optB88-vdW": -1.13, "RPBE": -1.25}}, "rates": {"about": "By transition-state theory, at kT/h over the highest in free energy of the top and the two sides, with no tunnelling, diffusion or count of equivalent paths. Where two fragments meet, a constant is per site, and is to be multiplied by both coverages. The adsorbate's atoms vibrate harmonically on a rigid slab, with imaginary modes and those under 50 cm⁻¹ raised to that, which understates the entropy of what is loosely bound. They leave out the layer's own vibrations and the entropy of its arrangements.", "°C": [200, 300, 400], "forward": {"rev-vdW-DF2_zero_point_change_to_the_top_eV": -0.09, "rev-vdW-DF2_prefactor_over_the_top_at_300_°C_per_s": "3.0e+11", "log10_rate_constant_per_s": {"rev-vdW-DF2": [5.4, 6.5, 7.2], "r²SCAN+rVV10": [6.8, 7.6, 8.2], "optB88-vdW": [4.2, 5.5, 6.4], "RPBE": [-9.3, -5.7, -3.1], "range": [16.1, 13.3, 11.3], "range_without_RPBE": [2.6, 2.1, 1.8]}}, "backward": {"rev-vdW-DF2_zero_point_change_to_the_top_eV": -0.05, "rev-vdW-DF2_prefactor_over_the_top_at_300_°C_per_s": "1.1e+13", "log10_rate_constant_per_s": {"rev-vdW-DF2": [-2.8, 0.0, 2.0], "r²SCAN+rVV10": [-5.1, -1.9, 0.3], "optB88-vdW": [-2.1, 0.6, 2.5], "RPBE": [-3.2, -0.4, 1.7], "range": [3.0, 2.5, 2.2], "range_without_RPBE": [3.0, 2.5, 2.2]}}, "from_the_gas": {"about": "Of an ideal gas that is trapped at every collision, and then either leaves or takes this step, on 15 sites a nm². It assumes a free way to where the path begins, which may be a ready hole in the layer, so the real chance may be orders of magnitude lower.", "collisions_per_site_and_s_at_10_Pa": [8400.0, 7600.0, 7000.0], "log10_chance_per_collision_if_the_way_in_is_free": {"rev-vdW-DF2": [-7.4, -6.9, -6.5], "r²SCAN+rVV10": [-6.2, -5.9, -5.6], "optB88-vdW": [-7.0, -6.5, -6.2], "RPBE": [-28.8, -24.5, -21.5], "range": [22.6, 18.6, 15.9], "range_without_RPBE": [1.2, 1.0, 0.9]}}}, "in_rev-vdW-DF2": {"apart": {"Si3H8*": "it lies clear of the slab", "H*": "H to 1 Co and 1 Si", "SiH3SiHSiH3*": "Si to 1 Co and 2 Si"}, "along_the_path": {"before": {"eV_against_the_top_on_the_structures_mesh": -0.56, "parting_Si5–H6_Å": 1.49, "bonded": "it lies clear of the slab"}, "top": {"eV_against_the_top_on_the_structures_mesh": 0.0, "parting_Si5–H6_Å": 1.65, "bonded": "Si to 1 Si"}, "after": {"eV_against_the_top_on_the_structures_mesh": -1.15, "parting_Si5–H6_Å": 2.87, "bonded": "Si to 1 Si; H to 1 Co and 1 Si"}}, "at_the_top": {"bonds_to_the_slab_Å": {"Si5–Si(s)": [2.87]}, "own_bonds_Å": {"Si1–H2": 1.5, "Si1–H3": 1.5, "Si1–H4": 1.49, "Si1–Si5": 2.36, "Si5–H6": 1.65, "Si5–H7": 1.51, "Si5–Si8": 2.33, "Si8–H9": 1.49, "Si8–H10": 1.49, "Si8–H11": 1.51}, "bader_charge_e": -0.21, "bader_charges_e": {"Si1": 1.89, "Si5": 1.01, "Si8": 1.99}, "work_function_eV": {"the_layer_alone": 3.42, "with_it": 3.32}, "wavenumbers_cm-1": "265i 42 63 70 92 95 139 175 185 356 391 417 464 484 496 558 677 725 797 816 839 877 898 900 909 939 2068 2074 2105 2123 2131 2170 2199", "to_the_nearest_spectators_Å": ["Si5–H(l) 2.69", "Si8–H(l) 2.93"], "structure_Å": "Si1 0.00 0.00 3.61; H2 -0.81 0.92 2.75; H3 0.05 0.57 5.00; H4 -0.73 -1.30 3.69; Si5 2.16 -0.26 2.70; H6 1.93 0.47 1.24; H7 3.09 0.74 3.34; Si8 2.93 -2.38 3.23; H9 4.03 -2.88 2.34; H10 1.76 -3.29 3.16; H11 3.44 -2.40 4.65; Si(s) 2.81 -0.59 -0.08; H(l) 1.75 2.37 3.10; H(l) 2.95 -5.30 3.56"}}, "notes": ["On the clean face's lowest proposed path DFT found no saddle, as it only falls towards the products, so there is no top to compare.", "Some of the clean face's values are from a cell of another width.", "In RPBE the reactant lies above the free molecule at this structure, so barriers and rates from that state mean little there."], "doubts": ["Some of these results are doubtful; see the notes after them."], "notes_on_the_results": {"doubts": ["In rev-vdW-DF2 1 of 4 starts of SiH3SiHSiH3* didn't stay as they were. The lowest of those became SiH3SiHSiH2* + H*, 0.21 eV above the given state, which may be short-lived.", "SiH3SiHSiH3* on the clean face is 0.40 eV higher in rev-vdW-DF2 in the lowest pose found with no bond past the usual limit.", "In rev-vdW-DF2 1 of 6 starts of SiH3SiHSiH3* on the clean face didn't stay as they were. The lowest of those became SiH3SiHSiH2* + H*, 0.01 eV below the given state, which may be short-lived."]}, "run_times": ["a search for a fragment's layers with the learned potential PET-MAD (279 atoms): 5,493 s on 16 vCPUs (AMD EPYC).", "anneals by molecular dynamics, and relaxations with a learned potential, and not DFT (198 atoms): 154 s on one shared H100.", "relaxations with a learned potential, and not DFT (198 atoms): 2 s on one shared H100.", "rev-vdW-DF2 relaxation of a slab in our DFT code, 4 runs (198 atoms): 214 to 551 s each on 16 vCPUs (AMD EPYC).", "rev-vdW-DF2 single point on a slab in our DFT code, with a search for lower electronic states, 3 runs (198 atoms): 85 to 1,160 s each on 16 vCPUs (AMD EPYC).", "a search for a fragment's poses with the learned potential PET-MAD (155 atoms): 873 s on 16 vCPUs (AMD EPYC).", "a search for a step's saddles with the learned potential PET-MAD, 2 runs (155 to 209 atoms): 2,184 to 5,708 s each on 16 vCPUs (AMD EPYC, Intel Xeon).", "a search for a fragment's poses among spectators with the learned potential PET-MAD (209 atoms): 1,231 s on 16 vCPUs (AMD EPYC).", "rev-vdW-DF2 search for a saddle and its ends in our DFT code, with the learned potential PET-MAD choosing the steps (209 atoms): 1,892 s on 16 vCPUs (AMD EPYC).", "r²SCAN+rVV10 single point on a slab in our DFT code, with a search for lower electronic states (198 atoms): 479 s on 16 vCPUs (Intel Xeon).", "optB88-vdW single point on a slab in our DFT code, with a search for lower electronic states (198 atoms): 148 s on 16 vCPUs (AMD EPYC).", "RPBE single point on a slab in our DFT code, with a search for lower electronic states (198 atoms): 284 s on 16 vCPUs (Intel Xeon).", "rev-vdW-DF2 single point on a slab in our DFT code, with a search for lower electronic states (209 atoms): 313 s on 32 vCPUs (AMD EPYC).", "r²SCAN+rVV10 single point on a slab in our DFT code, with a search for lower electronic states (209 atoms): 198 s on 32 vCPUs (AMD EPYC).", "optB88-vdW single point on a slab in our DFT code, with a search for lower electronic states (209 atoms): 59 s on 32 vCPUs (AMD EPYC).", "RPBE single point on a slab in our DFT code, with a search for lower electronic states (209 atoms): 164 s on 32 vCPUs (Intel Xeon).", "rev-vdW-DF2 force constants of an adsorbate by finite differences in our DFT code, 2 runs (209 atoms): 822 to 942 s each on 16 vCPUs (AMD EPYC)."]}